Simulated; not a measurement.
{"formula": "Sc2MgNb", "space_group": "P4/mmm", "property": "electric field gradients and quadrupole couplings", "method": {"name": "r²SCAN", "program": "dft", "known_error": "In our tests on 74 crystals, 83 quadrupole couplings of various elements lay typically 10% from the measured ones, and within 25% four times in five, though small ones can be far off."}, "notes": ["The gradients are for atoms at rest. Vzz is the tensor's principal value of largest size. A coupling is the size of eQVzz/h, for the isotope's tabulated quadrupole moment Q (Stone, IAEA, INDC(NDS)-0833, 2021)."], "caution": "Some of these results are doubtful; see the notes after them.", "structure": {"cell": {"a": 3.037, "c": 9.547}, "sites": [["Sc", "2g", 0, 0, 0.2701], ["Mg", "1c", 0.5, 0.5, 0], ["Nb", "1d", 0.5, 0.5, 0.5]], "relaxed_in": "r²SCAN", "starting_structure": "a calculated one from the Alexandria database"}, "values": {"sites": {"Sc": {"Vzz_1e21_V_per_m2": -1.8, "asymmetry": 0.0, "isotope": "45Sc", "quadrupole_coupling_size_MHz": 9.56, "highest_NQR_line_MHz": 2.05}, "Mg": {"Vzz_1e21_V_per_m2": -1.39, "asymmetry": 0.0, "isotope": "25Mg", "quadrupole_coupling_size_MHz": 6.67, "highest_NQR_line_MHz": 2.0}, "Nb": {"Vzz_1e21_V_per_m2": 1.76, "asymmetry": 0.0, "Vzz_axis": "along c", "isotope": "93Nb", "quadrupole_coupling_size_MHz": 13.6, "highest_NQR_line_MHz": 2.27}}}, "ground_state": {"method": "r²SCAN", "program": "dft", "energy_above_hull_meV_per_atom": 78, "magnetic_order": "none"}, "notes_on_the_results": {"notes": ["By Löwdin's projections, Nb's d orbitals hold 4.51 electrons, and dxy + dx²−y² − (dxz + dyz)/2 − dz² is −0.17, with z along the axis of Vzz. These counts move charge from anions to cations, so they compare only between sites with like neighbours, and to about 0.03 electron. A positive imbalance makes Vzz more positive, but uneven p orbitals, which aren't counted, often outweigh it.", "At Sc and Mg, a coarser mesh of k-points may change the gradient by up to a quarter, or by 0.04 × 10²¹ V/m² where it is small."]}, "run_times": {"this_property": ["r²SCAN single point with electric field gradients (4 atoms, 11,664 k-points): 8 s on 16 vCPUs (AMD EPYC).", "r²SCAN single point with electric field gradients (4 atoms, 4,332 k-points): 28 s on 4 vCPUs (Intel Xeon).", "r²SCAN single point (4 atoms, 2,420 k-points): 15 s on 4 vCPUs (Intel Xeon).", "Together these used 5.0 vCPU-minutes."]}}